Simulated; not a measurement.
{"formula": "Ag3IrBr7", "space_group": "Cm", "property": "orbital make-up of the electronic states", "method": {"name": "r²SCAN+rVV10, with Löwdin's projections of the states", "program": "our DFT code", "known_error": "In our tests on 61 crystals, our DFT code and VASP agreed within 0.05 eV on a centre and 1 point on a share nine times in ten, but another choice of orbitals often changes a share by 10 to 60% of itself, and typically moves a centre by 0.1 eV, or by 0.3 for an early metal's d and 0.7 for a metal's p."}, "notes": ["Our DFT code projects the states on free atoms' orbitals, made orthogonal by Löwdin's method, and our own script averages over energy, so counts and shares are approximate.", "A shell's centre is the mean energy of the middle 80% of its filled states, over all its element's atoms, and its marks are the means around their 10% and 90% points. Its count includes its share of the bonds, so a formally empty shell has one too.", "Energies are from the Fermi level, and states are counted down to −12 eV, or −17 for Br 4p. A shell may have gaps between its marks, so its centre is a mean and needn't be a level. Weight in a distant band can pull a mark far out, and the centre too.", "Densities of states are of both spins, and are converged to about 5%, except beside narrow peaks and in dips. Those at the Fermi level are averaged over about 0.1 eV, so beside a steep edge they take in its tail.", "The rest of the states lies in shells that aren't named, such as most elements' outer s, or in no orbital, as between the atoms. Most metals' empty p shells aren't projected on, so their neighbours' counts and shares take in part of that weight.", "These states are calculated without spin–orbit coupling, which would split Br 4p and Ir 5d.", "The remaining notes are on the crystal's structure and ground state.", "Without a U, r²SCAN+rVV10 can turn an insulating oxide or halide with moments into a metal.", "r²SCAN+rVV10 can give a metal moments that are too large, or that the real one lacks, and can choose the wrong order."], "caution": "The crystal's structure or ground state is in some doubt; see the notes after the results.", "structure": {"cell": {"a": 12.181, "b": 7.951, "c": 7.003, "beta": 114.75}, "sites": [["Ag", "2a", 0, 0, 0], ["Ag", "4b", 0.0417, 0.2855, 0.4989], ["Ir", "2a", 0.5357, 0, 0.9932], ["Br", "2a", 0.3897, 0, 0.154], ["Br", "2a", 0.6762, 0, 0.81], ["Br", "2a", 0.9425, 0, 0.3381], ["Br", "4b", 0.1588, 0.2796, 0.238], ["Br", "4b", 0.4142, 0.2224, 0.7448]], "relaxed_in": "r²SCAN+rVV10", "starting_structure": "a calculated one from the Alexandria database"}, "values": {"filled_shells": {"Ag 4d": {"electrons_per_atom": 9.8, "centre_eV": -2.75, "lower_mark_eV": -4.2, "upper_mark_eV": -1.2}, "Ir 5d": {"electrons_per_atom": 7.5, "centre_eV": -2.5, "lower_mark_eV": -4.9, "upper_mark_eV": -0.4}, "Br 4p": {"electrons_per_atom": 5.3, "centre_eV": -2.88, "lower_mark_eV": -4.9, "upper_mark_eV": -0.6}}, "states_at_the_fermi_level_per_eV_per_atom": 0.31, "mean_states_per_eV_per_atom_in_ranges_from_the_fermi_level": {"−1.5 to 0 eV": 1.05, "−0.3 to 0 eV": 0.71, "0 to 0.3 eV": 0.3, "0 to 1.5 eV": 0.061}, "shares_at_the_fermi_level_percent": {"Br 4p": 61, "Ag 4d": 23, "Ir 5d": 15, "the rest": 1}, "states_at_the_fermi_level_per_eV_per_atom_of_its_element": {"Ag 4d": 0.26, "Ir 5d": 0.52, "Br 4p": 0.3}}, "ground_state": {"method": "r²SCAN+rVV10", "program": "our DFT code", "energy_above_hull_meV_per_atom": 56, "magnetic_order": "ferromagnetic", "kind_of_order_is_decided_in_this_method": false}, "notes_on_the_results": {"notes": ["Within 1.5 eV of the Fermi level the density of states, per eV and atom and averaged over about 0.1 eV, is highest (1.46) at −0.45 eV. Within 1.5 eV of the Fermi level it is lowest (0.000) at +1.05 eV.", "The remaining notes are on the crystal's structure and ground state.", "The magnetic order is undecided, since a rougher run with opposed spins, which are slight within the atomic spheres, ended near or below parallel spins and wasn't followed up.", "The ground state's Fermi level lies about 0.3 eV below a gap of about 1.5 eV, with 1 hole between them for every 11 atoms.", "Spin–orbit coupling takes the ground state's density of states at the Fermi level from 0.31 to 0.43 per eV per atom."]}, "run_times": {"this_property": ["Our DFT code, r²SCAN+rVV10 single point with density of states (11 atoms, 6×6×6 k-mesh, 1,100-point k-mesh for the density of states, spin-polarised): 3.0 min on 16 vCPUs (AMD EPYC)."]}}